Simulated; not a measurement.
{"formula": "Nb4AuC2Se", "space_group": "P-6m2", "property": "orbital make-up of the electronic states", "method": {"name": "r²SCAN, with Löwdin's projections of the states", "program": "our DFT code", "known_error": "In our tests on 61 crystals, our DFT code and VASP agreed within 0.05 eV on a centre and 1 point on a share nine times in ten, but another choice of orbitals often changes a share by 10 to 60% of itself, and typically moves a centre by 0.1 eV, or by 0.3 for an early metal's d and 0.7 for a metal's p."}, "notes": ["Our DFT code projects the states on free atoms' orbitals, made orthogonal by Löwdin's method, and our own script averages over energy, so counts and shares are approximate.", "A shell's centre is the mean energy of the middle 80% of its filled states, over all its element's atoms, and its marks are the means around their 10% and 90% points. Its count includes its share of the bonds, so a formally empty shell has one too.", "Energies are from the Fermi level, and states are counted down to −12 eV, or −17 for Nb 4d, C 2p and Se 4p. A shell may have gaps between its marks, so its centre is a mean and needn't be a level. Weight in a distant band can pull a mark far out, and the centre too.", "Densities of states are of both spins, and are converged to about 5%, except beside narrow peaks and in dips. Those at the Fermi level are averaged over about 0.1 eV, so beside a steep edge they take in its tail.", "The rest of the states lies in shells that aren't named, such as most elements' outer s, or in no orbital, as between the atoms. Most metals' empty p shells aren't projected on, so their neighbours' counts and shares take in part of that weight.", "These states are calculated without spin–orbit coupling, which would split Au 5d and Se 4p."], "structure": {"cell": {"a": 3.288, "c": 12.697}, "sites": [["Nb", "2g", 0, 0, 0.3487], ["Nb", "2h", "1/3", "2/3", 0.1724], ["Au", "1a", 0, 0, 0], ["C", "2i", "2/3", "1/3", 0.2576], ["Se", "1d", "1/3", "2/3", 0.5]], "relaxed_in": "r²SCAN", "starting_structure": "a calculated one from the Open Quantum Materials Database"}, "values": {"filled_shells": {"Nb 4d": {"electrons_per_atom": 4.1, "centre_eV": -3.51, "lower_mark_eV": -8.3, "upper_mark_eV": -0.6}, "Au 5d": {"electrons_per_atom": 9.6, "centre_eV": -4.59, "lower_mark_eV": -5.7, "upper_mark_eV": -3.0}, "C 2p": {"electrons_per_atom": 3.2, "centre_eV": -4.72, "lower_mark_eV": -6.2, "upper_mark_eV": -3.4}, "Se 4p": {"electrons_per_atom": 4.4, "centre_eV": -5.37, "lower_mark_eV": -7.4, "upper_mark_eV": -2.6}}, "states_at_the_fermi_level_per_eV_per_atom": 0.46, "mean_states_per_eV_per_atom_in_ranges_from_the_fermi_level": {"−1.5 to 0 eV": 0.44, "−0.3 to 0 eV": 0.36, "0 to 0.3 eV": 0.4, "0 to 1.5 eV": 0.56}, "shares_at_the_fermi_level_percent": {"Nb 4d": 80, "Se 4p": 4, "Au 5d": 4, "C 2p": 4, "the rest": 8}, "states_at_the_fermi_level_per_eV_per_atom_of_its_element": {"Nb 4d": 0.73, "Au 5d": 0.14, "C 2p": 0.069, "Se 4p": 0.14}}, "ground_state": {"method": "r²SCAN", "program": "our DFT code", "energy_above_hull_meV_per_atom": 39, "magnetic_order": "none"}, "notes_on_the_results": {"notes": ["Within 1.5 eV of the Fermi level the density of states, per eV and atom and averaged over about 0.1 eV, is highest (0.81) at +0.80 eV. Within 1.5 eV of the Fermi level it is lowest (0.21) at −1.35 eV."]}, "run_times": {"this_property": ["Our DFT code, r²SCAN single point with density of states (8 atoms, 432 k-points, 3,174-point k-mesh for the density of states): 80 s on 4 vCPUs (Intel Xeon)."]}}